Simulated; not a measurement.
{"material": "amorphous SiO₂/largely crystalline HfO₂ with an oxide layer of 75% B and 25% Hg", "family": "dipole layers between amorphous silica and largely crystalline hafnia", "design": {"dopant": "Hg", "codopant": "B", "share": 75}, "added_cations_1e14_per_cm2": {"B": 5.44, "Hg": 1.81}, "method": "Learned potentials made this structure. NEP89 quenched the two films, and PET-MAD relaxed them, and then, with every mass set to 25 u, melted the middle of the stack at 5000 K, held it at 3200 K for 4.5 ps, cooled it to 1400 K in 9 ps and then to 100 K, and relaxed it. r²SCAN at 500 eV (PAW, Γ point, dipole correction) then relaxed it for up to 12 steps, towards 0.12 eV/Å. Atoms tagged 0 stayed where the potentials put them, and those tagged 2 moved as one body. The undoped stacks' and crystalline oxides' values were calculated beforehand in the DFT code, with the same PAW files. A threshold shift is the vacuum step of a blank, which is the same stack with a layer of HfO₂, less this stack's.", "check_against_measurements": "This method missed its check: for six elements, differences between mean shifts were 0.32 V off, where 0.25 was allowed and predicting no change gives 0.44. That supports a large change's direction, and not its size. The other quantities are unchecked. No measured shift was compared for B. No measured shift was compared for Hg.", "limits": "There is no silicon channel, gate metal or fixed charge, and the layer was put at the interface by hand. The potentials have no explicit long-range electrostatics. PET-MAD's energies favour large dipoles more than r²SCAN's do, so it probably exaggerates differences between layers. The slab's free faces can set its gap. The melt's height is fixed by an assumed volume for each oxide, which the added thickness mostly repeats.", "note": "This is one small glass. Its step scatters from glass to glass by 0.6 to 1.2 V, depending on the layer, so only the mean of many is a prediction. A state's shares are as the DFT code divides it among the atoms, and another division would give other shares.", "zero_of_the_shifts": "The blank only adds HfO₂ to HfO₂, which should shift nothing, yet its vacuum step lies 0.26 ± 0.05 V from that of the stack with no layer, for an unknown cause. So the zero of these shifts is unsure by about that much, and those from the blank were mostly more negative than the measured ones.", "threshold_shift_of_all_cells_V": {"mean": -0.563, "standard_error": 0.1, "cells": 96, "mean_from_the_stack_with_no_layer": -0.303}, "left_out_of_the_mean_because": "the gap was under 0.2 eV", "r2SCAN": {"vacuum_step_hafnia_less_silica_eV": -1.47, "slab_gap_eV": 0.019, "highest_filled_state_shares": {"Si": 0.0, "O": 0.84, "Hf": 0.02, "B": 0.01, "Hg": 0.12}, "lowest_empty_state_shares": {"Si": 0.01, "O": 0.66, "Hf": 0.01, "B": 0.01, "Hg": 0.31}, "threshold_shift_V": -0.443, "largest_force_left_eV_per_angstrom": 0.076, "dopants": {"B": {"effective_coordination_number": 2.99, "oxygen_bond_angstrom": 1.369, "share_of_its_oxygens_on_Si": 0.38, "share_of_its_oxygens_on_Hf": 0.5}, "Hg": {"effective_coordination_number": 2.08, "oxygen_bond_angstrom": 2.214, "share_of_its_oxygens_on_Si": 0.5, "share_of_its_oxygens_on_Hf": 0.5}}, "Si_O_Si_bridges": 42, "oxygens_on_one_Si": 12, "O_O_bonds": 0}, "structure_from_the_learned_potentials": {"cell_angstrom": [10.5, 10.5, 29.0], "elements": "Si Si O O O O Si Si O Si Si Si O O Si O O O O O Si Si Si O Si Si O O Si Si O Si O O O O O Si Si O O O O O O O O O O O Si O Si O O O Si O O O Si O O O O O O O O Si Si O O O O O O O O Hf Hf O Hf Hf O O Hf O O Hf Hf O O O Hf O O O O O O O Hf O O Hf Hf Hf Hf O O Hf Hf O O O Hf Hf O O O O O O Hf O O Hf Hf O O O O Hf O O Hf O O O Hf O Hf O B Hg O B O O O O O O B O O B B O Hg B O", "tags": "0101000101110111110101010110000011101111000110111011010110100001100110101222221122222221122112121212111111122221122122211121221212122111112211111111111111111111111", "positions_angstrom": [[0.085, 1.847, 6.361], [0.979, 8.022, 9.32], [5.733, 1.923, 9.024], [1.512, 2.924, 11.488], [9.48, 2.924, 5.73], [9.494, 8.159, 6.301], [8.336, 3.964, 6.357], [10.05, 9.378, 11.329], [6.788, 7.422, 6.071], [2.975, 2.294, 11.164], [6.931, 1.582, 10.102], [6.068, 10.164, 12.252], [6.843, 3.628, 5.782], [3.123, 7.094, 11.737], [4.615, 7.583, 11.355], [3.878, 2.66, 12.484], [5.674, 6.412, 11.728], [9.802, 8.688, 12.792], [8.656, 5.58, 6.252], [7.705, 7.149, 13.273], [0.212, 9.227, 6.652], [0.305, 3.962, 11.304], [4.4, 2.756, 8.629], [9.627, 3.64, 12.357], [8.275, 7.118, 6.733], [8.842, 7.25, 9.763], [0.958, 8.717, 10.774], [4.267, 8.167, 5.29], [3.259, 9.254, 6.04], [3.869, 7.798, 8.408], [1.657, 8.867, 5.929], [5.261, 3.991, 6.043], [6.88, 0.888, 15.274], [8.145, 6.224, 10.799], [1.389, 6.918, 13.754], [4.216, 2.88, 5.418], [5.043, 8.924, 12.138], [6.436, 0.296, 16.677], [7.21, 6.126, 12.139], [3.6, 3.196, 9.94], [1.594, 2.156, 5.812], [10.28, 0.24, 6.165], [2.362, 7.375, 8.836], [4.724, 7.892, 9.763], [10.151, 0.448, 11.47], [8.092, 7.309, 8.353], [8.364, 1.533, 9.346], [2.855, 0.728, 11.009], [7.198, 2.687, 11.277], [3.715, 9.208, 7.61], [8.057, 3.273, 12.547], [8.855, 8.749, 10.387], [5.203, 6.975, 5.969], [7.324, 4.686, 12.825], [8.313, 3.641, 7.937], [7.366, 9.711, 13.096], [8.393, 8.57, 13.569], [0.012, 2.103, 7.963], [10.367, 6.83, 9.368], [4.516, 6.73, 7.409], [3.172, 1.799, 6.089], [5.078, 5.465, 5.343], [3.427, 1.845, 7.7], [1.015, 5.407, 11.616], [10.058, 3.74, 9.877], [3.462, 0.288, 5.533], [4.916, 3.97, 7.655], [5.344, 0.87, 13.006], [6.54, 0.176, 10.784], [9.313, 2.744, 8.831], [2.169, 6.079, 12.579], [0.502, 9.185, 8.271], [10.347, 1.158, 18.566], [4.272, 4.33, 21.898], [1.795, 2.574, 23.655], [4.604, 6.08, 23.709], [9.854, 2.572, 23.71], [1.796, 6.077, 23.656], [3.596, 2.793, 16.055], [9.282, 5.908, 18.362], [3.162, 9.576, 22.182], [7.044, 9.578, 23.654], [5.749, 7.826, 23.284], [0.498, 4.322, 23.285], [4.272, 0.828, 21.898], [1.744, 7.827, 21.697], [0.497, 7.823, 23.284], [8.772, 8.695, 15.133], [5.486, 9.511, 16.521], [0.5, 0.823, 23.285], [8.412, 9.575, 22.182], [3.015, 8.144, 17.874], [5.288, 4.418, 17.922], [9.524, 0.824, 21.897], [3.93, 2.776, 18.073], [6.994, 7.823, 21.697], [9.757, 4.838, 16.681], [1.795, 9.575, 23.655], [3.009, 9.68, 20.047], [7.046, 6.078, 23.657], [10.309, 4.064, 19.15], [8.16, 9.765, 20.1], [6.533, 4.3, 19.63], [7.899, 4.34, 18.165], [5.394, 2.57, 19.757], [1.964, 7.842, 19.505], [1.663, 4.588, 19.569], [3.161, 6.079, 22.182], [5.747, 0.826, 23.285], [4.604, 9.576, 23.709], [7.042, 2.575, 23.654], [4.165, 9.687, 18.033], [9.396, 9.673, 18.435], [9.855, 6.073, 23.707], [1.744, 4.326, 21.699], [0.085, 7.215, 15.698], [8.411, 2.573, 22.183], [8.412, 6.074, 22.182], [4.602, 2.579, 23.71], [7.718, 0.253, 17.745], [2.876, 0.82, 17.99], [8.523, 7.803, 18.233], [9.522, 4.322, 21.898], [8.058, 2.383, 19.848], [3.162, 2.578, 22.182], [6.994, 0.825, 21.698], [2.566, 2.582, 19.951], [5.747, 4.327, 23.286], [9.338, 2.864, 17.808], [6.992, 4.327, 21.699], [8.215, 6.039, 20.091], [1.744, 0.828, 21.697], [9.523, 7.825, 21.895], [6.698, 7.552, 19.473], [0.614, 3.039, 16.494], [2.879, 6.14, 20.144], [6.721, 0.885, 19.588], [0.617, 6.457, 18.954], [4.273, 7.828, 21.896], [9.854, 9.573, 23.709], [1.594, 0.724, 19.554], [4.998, 5.558, 15.885], [4.142, 4.195, 14.785], [5.656, 9.396, 19.365], [4.968, 2.156, 13.147], [1.411, 0.567, 12.789], [0.539, 9.37, 19.562], [5.457, 5.611, 17.169], [8.443, 2.407, 16.102], [6.099, 6.681, 17.703], [5.5, 1.197, 17.72], [10.374, 9.325, 16.716], [2.649, 4.275, 17.982], [1.167, 5.117, 15.292], [7.799, 1.892, 15.046], [5.67, 6.031, 20.135], [3.115, 5.039, 13.336], [0.87, 6.435, 14.909], [0.397, 4.342, 16.132], [8.06, 2.229, 13.756], [1.632, 1.544, 15.187], [9.944, 8.438, 15.806], [5.523, 3.021, 14.032]]}, "structure_after_r2SCAN": {"cell_angstrom": [10.5, 10.5, 29.0], "elements": "Si Si O O O O Si Si O Si Si Si O O Si O O O O O Si Si Si O Si Si O O Si Si O Si O O O O O Si Si O O O O O O O O O O O Si O Si O O O Si O O O Si O O O O O O O O Si Si O O O O O O O O Hf Hf O Hf Hf O O Hf O O Hf Hf O O O Hf O O O O O O O Hf O O Hf Hf Hf Hf O O Hf Hf O O O Hf Hf O O O O O O Hf O O Hf Hf O O O O Hf O O Hf O O O Hf O Hf O B Hg O B O O O O O O B O O B B O Hg B O", "tags": "0101000101110111110101010110000011101111000110111011010110100001100110101222221122222221122112121212111111122221122122211121221212122111112211111111111111111111111", "positions_angstrom": [[0.085, 1.847, 6.361], [0.975, 8.033, 9.324], [5.733, 1.923, 9.024], [1.511, 2.999, 11.524], [9.48, 2.924, 5.73], [9.494, 8.159, 6.301], [8.336, 3.964, 6.357], [9.975, 9.314, 11.382], [6.788, 7.422, 6.071], [3.009, 2.448, 11.244], [6.912, 1.566, 10.104], [5.965, 10.172, 12.204], [6.843, 3.628, 5.782], [3.045, 7.075, 11.748], [4.543, 7.564, 11.365], [3.921, 2.85, 12.547], [5.591, 6.379, 11.74], [9.684, 8.638, 12.831], [8.656, 5.58, 6.252], [7.575, 7.144, 13.277], [0.212, 9.227, 6.652], [0.239, 3.98, 11.333], [4.4, 2.756, 8.629], [9.586, 3.542, 12.376], [8.275, 7.118, 6.733], [8.818, 7.242, 9.767], [0.912, 8.764, 10.788], [4.267, 8.167, 5.29], [3.259, 9.254, 6.04], [3.869, 7.798, 8.408], [1.657, 8.867, 5.929], [5.261, 3.991, 6.043], [6.607, 0.876, 15.256], [8.098, 6.229, 10.808], [1.245, 7.049, 13.728], [4.216, 2.88, 5.418], [4.939, 8.925, 12.14], [5.975, 0.467, 16.664], [7.14, 6.11, 12.128], [3.614, 3.219, 9.952], [1.594, 2.156, 5.812], [10.28, 0.24, 6.165], [2.362, 7.375, 8.836], [4.696, 7.882, 9.783], [10.018, 0.405, 11.606], [8.092, 7.309, 8.353], [8.37, 1.543, 9.391], [2.932, 0.845, 11.21], [7.141, 2.623, 11.335], [3.715, 9.208, 7.61], [8.002, 3.232, 12.588], [8.809, 8.744, 10.397], [5.203, 6.975, 5.969], [7.282, 4.666, 12.809], [8.313, 3.641, 7.937], [7.266, 9.731, 13.039], [8.239, 8.576, 13.564], [0.012, 2.103, 7.963], [10.359, 6.846, 9.418], [4.516, 6.73, 7.409], [3.172, 1.799, 6.089], [5.078, 5.465, 5.343], [3.427, 1.845, 7.7], [0.878, 5.445, 11.665], [10.044, 3.741, 9.891], [3.462, 0.288, 5.533], [4.916, 3.97, 7.655], [5.247, 0.907, 12.935], [6.47, 0.149, 10.739], [9.313, 2.744, 8.831], [2.025, 6.147, 12.612], [0.502, 9.185, 8.271], [9.825, 1.368, 18.551], [3.727, 4.556, 21.882], [1.25, 2.801, 23.64], [4.059, 6.306, 23.693], [9.309, 2.799, 23.694], [1.25, 6.304, 23.64], [3.219, 3.004, 15.959], [8.781, 6.121, 18.354], [2.616, 9.803, 22.166], [6.499, 9.805, 23.638], [5.204, 8.052, 23.268], [-0.047, 4.548, 23.269], [3.727, 1.054, 21.883], [1.199, 8.054, 21.681], [-0.048, 8.05, 23.268], [8.53, 8.761, 15.132], [4.987, 9.705, 16.535], [-0.045, 1.049, 23.269], [7.867, 9.802, 22.166], [2.497, 8.351, 17.869], [4.717, 4.644, 17.983], [8.979, 1.051, 21.882], [3.414, 2.953, 18.095], [6.449, 8.05, 21.681], [9.284, 5.102, 16.656], [1.25, 9.801, 23.64], [2.486, 9.913, 20.012], [6.501, 6.305, 23.641], [9.78, 4.276, 19.113], [7.602, 9.875, 20.073], [6.036, 4.5, 19.619], [7.364, 4.596, 18.151], [4.867, 2.769, 19.739], [1.439, 8.054, 19.504], [1.144, 4.798, 19.534], [2.616, 6.306, 22.167], [5.202, 1.052, 23.269], [4.058, 9.802, 23.693], [6.497, 2.801, 23.638], [3.628, 9.887, 18.016], [8.925, 9.886, 18.421], [9.31, 6.3, 23.691], [1.199, 4.553, 21.683], [-0.06, 7.422, 15.657], [7.866, 2.799, 22.168], [7.867, 6.3, 22.166], [4.056, 2.806, 23.695], [7.217, 0.428, 17.777], [2.368, 1.048, 17.958], [7.994, 8.021, 18.199], [8.977, 4.548, 21.883], [7.52, 2.614, 19.791], [2.616, 2.805, 22.166], [6.449, 1.052, 21.682], [2.069, 2.796, 19.936], [5.202, 4.554, 23.27], [8.767, 3.062, 17.825], [6.447, 4.554, 21.684], [7.701, 6.284, 20.078], [1.199, 1.055, 21.682], [8.978, 8.051, 21.879], [6.311, 7.92, 19.516], [-0.054, 3.191, 16.296], [2.36, 6.344, 20.108], [6.175, 1.097, 19.571], [0.106, 6.673, 18.936], [3.728, 8.054, 21.88], [9.309, 9.8, 23.693], [1.08, 0.94, 19.552], [4.732, 5.708, 15.882], [4.077, 4.259, 14.731], [5.127, 9.662, 19.362], [4.958, 2.191, 13.197], [1.342, 0.639, 12.682], [0.012, 9.604, 19.605], [4.957, 5.797, 17.219], [7.716, 2.699, 16.191], [5.481, 6.916, 17.826], [5.037, 1.444, 17.643], [10.004, 9.439, 16.803], [2.064, 4.376, 17.913], [0.547, 5.195, 15.036], [7.389, 2.012, 15.078], [5.177, 6.327, 20.056], [2.904, 5.092, 13.433], [0.558, 6.569, 14.8], [-0.204, 4.523, 15.966], [7.976, 2.246, 13.854], [1.296, 1.956, 15.103], [9.693, 8.558, 15.832], [5.492, 2.969, 14.178]]}, "run_times": ["melt and quench of 2 cells with the learned potential PET-MAD, 64 runs (163 atoms): 2,008 to 6,392 s each on 4 vCPUs (AMD EPYC, Intel Xeon).", "r²SCAN relaxation, 120 runs (163 atoms): 135 to 1,587 s each on 16 vCPUs (AMD EPYC, Intel Xeon).", "HSE06 single point, 3 runs (163 atoms): 745 to 1,022 s each on 16 vCPUs (Intel Xeon)."]}